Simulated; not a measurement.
{"formula": "CdBeTe2", "space_group": "I-42d", "property": "point defect", "of": {"defect": "Te on Cd's site"}, "method": {"name": "DD-RSH-CAM supercell at one k-point, with the atoms held where r²SCAN+rVV10 left them after a search in PBEsol, and corrected for its size", "program": "VASP 6.6.1, with our DFT code for the band gap and the permittivities, and pydefect 0.10.1 for the correction"}, "notes": ["Charges from +4 to −2 were calculated, in a supercell of 48 atoms whose images lie 11.4 Å apart. There, at one mean-value k-point, away from Γ, VASP relaxed 23 defect structures with PBEsol, and then, with r²SCAN+rVV10, the best at each charge that the defect held. A relaxation stops, often at its first step in the second functional, once it is predicted to gain under 4 meV more in the first or 8 meV in the second, and that gain is counted. One that runs out of steps may have up to 50 meV left. The size correction (after Kumagai and Oba) uses a static permittivity of 9.6 to 10.0 by axis.", "Only the nearest neighbours are listed, so longer bonds may be left out.", "The remaining notes are on the crystal's structure and ground state.", "The gap in r²SCAN+rVV10 is typically 20 to 30% too narrow, by our tests.", "With spin–orbit coupling a gap in r²SCAN+rVV10 is usually too narrow, so it needn't be nearer the real one than the gap without."], "caution": "Some of these results are doubtful; see the notes after them.", "values": {"host_band_gap_eV": 3.01, "stable_charges": [2, 1, 0, -1, -2], "transition_levels": [{"charges": "+2/+1", "above_valence_band_eV": 0.21, "below_conduction_band_eV": 2.8}, {"charges": "+1/0", "above_valence_band_eV": 0.65, "below_conduction_band_eV": 2.36}, {"charges": "0/-1", "above_valence_band_eV": 1.73, "below_conduction_band_eV": 1.28}, {"charges": "-1/-2", "above_valence_band_eV": 2.05, "below_conduction_band_eV": 0.96}]}, "structure": {"cell": {"a": 6.141, "c": 11.774}, "sites": [["Cd", "4a", 0, 0, 0], ["Be", "4b", 0, 0, 0.5], ["Te", "8d", 0.3002, 0.25, 0.125]], "relaxed_in": "r²SCAN+rVV10", "starting_structure": "a calculated one from the Alexandria database"}, "ground_state": {"method": "r²SCAN+rVV10", "program": "our DFT code", "energy_above_hull_meV_per_atom": 18, "magnetic_order": "none"}, "notes_on_the_results": {"notes": ["VASP then ran DD-RSH-CAM on five of the defect's structures and on the perfect cell, with the atoms held. Those are the states that were stable in r²SCAN or might become so, and the hybrid hasn't tested any other charge. The valence-band top is the perfect cell's highest level, moved by r²SCAN's step from its k-point to the true top, and the gap of 3.0 eV is DD-RSH-CAM's by our DFT code. These values leave out spin–orbit coupling, which narrows the ground state's gap by 0.26 eV. DD-RSH-CAM's share of exact exchange falls from 100% at short range to 14% at long range, which is the inverse of the crystal's electronic permittivity, and is half way between at 0.4 Å.", "As the Fermi level rises through the gap, the defect's charge goes from +2 to +1, then 0, then −1, then −2. (+2/+1) lies 0.21 eV above the valence-band top and 2.80 eV below the conduction-band bottom. (+1/0) lies 0.65 eV above the valence-band top and 2.36 eV below the conduction-band bottom. (0/−1) lies 1.73 eV above the valence-band top and 1.28 eV below the conduction-band bottom. (−1/−2) lies 2.05 eV above the valence-band top and 0.96 eV below the conduction-band bottom.", "Counting from the valence-band top, the study from r²SCAN+rVV10's energies, in HSE06's gap of 2.7 eV, has (+2/+1) at 0.10 eV; (+1/0) at 0.57 eV; (0/−1) at 1.53 eV; (−1/−2) at 1.91 eV. That puts (+2/+1) 2.63 eV, (+1/0) 2.16 eV, (0/−1) 1.20 eV and (−1/−2) 0.82 eV below HSE06's conduction-band bottom.", "At a charge of +2, it has 4 Te at 2.95 to 3.02 Å, where Cd had 4 Te at 2.81 Å. At a charge of +1, with one unpaired electron and 86% of the atoms' spin on two Te, it has 4 Te at 2.89 to 3.35 Å, where Cd had 4 Te at 2.81 Å, and lies 0.5 Å off the site. At a charge of 0, it has 3 Te at 2.85 to 2.96 Å, where Cd had 4 Te at 2.81 Å (of which 1 Te is now 3.67 Å away), and lies 0.9 Å off the site. At a charge of −1, with one unpaired electron and 85% of the atoms' spin on two Te, it has 3 Te at 2.85 to 3.25 Å and 1 Cd at 3.08 Å, where Cd had 4 Te at 2.81 Å (of which 1 Te is now 3.64 Å away), and lies 1.1 Å off the site, and one Te atom has moved 0.7 Å away from the defect's site. At a charge of −2, it has 2 Te at 2.82 to 2.97 Å, 1 Cd at 2.87 Å and 1 Be at 3.38 Å, where Cd had 4 Te at 2.81 Å (of which 2 Te are now 3.60 Å away), and lies 1.3 Å off the site, and one Te atom has moved 0.8 Å away from the defect's site.", "That near the valence-band top, and at so high a charge, (+2/+1) may not lie in the gap at all, given the error of the correction for the cell's size."], "on_the_method": {"known_error": "This sort of defect wasn't checked systematically, but donors' levels deeper than 0.1 eV were 0.4 eV from measured ones on average, and anion vacancies' 0.2 eV."}}, "run_times": {"this_property": ["Our DFT code, r²SCAN DFPT permittivity and Born charges with their ground state (8 atoms, 75 k-points, further k-points of its own for the field's response): 21 s on 16 vCPUs (AMD EPYC).", "Our DFT code, RPA@r²SCAN dielectric matrix at one q-point with its ground state (8 atoms, 4 k-points, 926 empty bands, 150 eV screening cutoff): 20 s on 16 vCPUs (AMD EPYC).", "Our DFT code, DD-RSH-CAM single point (8 atoms, 75 k-points): 44 s on 16 vCPUs (AMD EPYC).", "Our DFT code, DD-RSH-CAM's screened stand-in single point with band energies (8 atoms, 75 k-points, bands at 3 k-points): 1.7 min on 16 vCPUs (AMD EPYC).", "Our DFT code, r²SCAN single point, 2 runs (8 atoms): 7 s (75 k-points) and 13 s (200 k-points) on 4 vCPUs (AMD EPYC).", "Our DFT code, r²SCAN single point with band energies, 3 runs (8 atoms, 75 k-points): from 10 s (bands at 9 k-points) to 19 s (bands at 49 k-points) on 4 vCPUs (AMD EPYC), summing to 39 s.", "Our DFT code, HSE06 single point with band energies (8 atoms, 75 k-points, bands at 3 k-points): 84 s on 16 vCPUs (AMD EPYC).", "Our DFT code, r²SCAN single point with band energies (8 atoms, 5×5×5 k-mesh, bands at 4 k-points): 8 s on 4 vCPUs (AMD EPYC).", "Our DFT code, r²SCAN DFPT Γ-point phonons, permittivity and Born charges with their ground state (8 atoms, 75 k-points, further k-points of its own for the field's response): 38 s on 16 vCPUs (AMD EPYC).", "pydefect, finite-size charge corrections, 27 runs: 2 to 3 s each on 4 vCPUs (Intel Xeon), summing to 57 s.", "Its runs, timed or not, include those on the perfect crystal, and the semilocal search for the defect's structures."]}}